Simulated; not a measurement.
{"formula": "AgCu(SO4)2", "space_group": "C2/m", "property": "lattice thermal conductivity", "of": {"temperature_K": 600}, "method": {"name": "the phonons' Boltzmann equation by relaxation times, with three-phonon and isotope scattering but none by electrons or spins, and wave-like tunnelling between branches, on forces from r²SCAN", "program": "The DFT code and phono3py 4.13, with our own scripts for the force constants", "known_error": "In our tests near 300 K, some in PBEsol, crystals that were too anharmonic for this method or had imaginary modes came out at 0.3 to 4 times the measured value."}, "notes": ["Ag and Cu are ordered here on sites with like surroundings, over which a real sample may mix them at random. The conductivity is the ordered model's. Scattering by disorder is left out, so the disordered alloy's may be several times lower, above all where it mixes unlike masses.", "The forces are those of the antiferromagnetic state that was calculated, at 0 K. Heat that the spins carry is left out, and so is their scattering of phonons. That scattering would lower the lattice's part, above all where the spins are disordered. In r²SCAN the crystal has no gap, or one of under 0.1 eV. Heat that electrons carry, which is most of a good metal's, is left out, and so is their scattering of phonons. In our test, InAs, InSb and black phosphorus, whose calculated gaps are under 0.1 eV, came within 13% of their measured conductivities. Cu, TiC and θ-TaN came within 15% of the lattice's part in published calculations that have that scattering, but W was 4 times as high. Al was about 2 to 3.5 times as high as published even without it. TiN, HfN, TaC and NbC, which were checked for their high values, were 4 to 9 times as high as published lattice parts.", "An element's sites are numbered in the order in which the structure lists them.", "The supercells' electrons are smeared by 0.2 eV, which weakens any anomaly that comes from the Fermi surface.", "Wavevectors q are in the reciprocal axes of the conventional cell.", "The remaining notes are on the crystal's structure and ground state.", "r²SCAN binds monovalent Cu in oxides too weakly against divalent Cu and the metal, by about 0.1 eV for each Cu atom in our test against measurement. So it makes Cu₂O unstable against CuO and Cu, though the real one is stable.", "Without a U, r²SCAN can turn an insulating oxide or halide with moments into a metal.", "r²SCAN can give a metal moments that are too large, or that the real one lacks, and can choose the wrong order."], "caution": "Some of these results are doubtful; see the notes after them.", "values": {"conductivity_W_per_m_K": null}, "structure": {"cell": {"a": 7.898, "b": 5.243, "c": 6.982, "beta": 89.49}, "sites": [["Ag", "2a", 0, 0, 0], ["Cu", "2c", 0, 0, 0.5], ["S", "4i", 0.3543, 0, 0.2763], ["O", "4i", 0.2399, 0, 0.4437], ["O", "4i", 0.27, 0, 0.0908], ["O", "8j", 0.0354, 0.2682, 0.7136]], "relaxed_in": "r²SCAN", "starting_structure": "a calculated one, made by putting other elements into a structure from the Materials Project or the Crystallography Open Database and relaxing it with the learned potential PET-OMat"}, "ground_state": {"method": "r²SCAN", "program": "dft", "energy_above_hull_meV_per_atom": 11, "magnetic_order": "antiferromagnetic", "kind_of_order_is_decided_in_this_method": false}, "notes_on_the_results": {"notes": ["The conductivity isn't settled, since the fitted force constants give imaginary phonons, among them one of 27i cm⁻¹ at the zone-boundary point q = (1, 0, 0) (in the Brillouin zone of C2/m), with 95% of its kinetic energy on O (80% on O3), so the crystal may be unstable at 0 K in this method, though the error from the fit or the k-points can be as large in a soft mode.", "With the imaginary modes simply left out, phono3py gives 1.2 W/(m K) at 600 K, as a mean over directions, with principal values from 0.87 to 1.3. That is by relaxation times and tunnelling, and without four-phonon scattering. It may be far off, and counts as no value. In our test in DFT, five real crystals with modes of up to 110i cm⁻¹ came out at 0.3 to 1.9 times their measured conductivities.", "Its harmonic spectrum, by frozen waves, leaves it unsettled whether any mode is imaginary. The lowest came out at 11i cm⁻¹ at q = (0, 0, 1/6).", "The remaining notes are on the crystal's structure and ground state.", "The magnetic order is undecided, since the lowest states are too close to rank with confidence.", "A non-collinear magnetic order, of which none was calculated, is likely to be lower."]}, "run_times": {"this_property": ["Drawing of randomly displaced supercells: 3 s on 4 vCPUs (Intel Xeon).", "r²SCAN single point, 62 runs (spin-polarised): from 58 s (72 atoms, 3×3×3 k-mesh) to 6.9 min (120 atoms, 36 k-points) on 16 vCPUs (AMD EPYC), summing to 2.7 h.", "phono3py, harmonic phonons, after a fit of force constants to given forces (12 atoms, 630 q-points): 66 s on 16 vCPUs (AMD EPYC).", "phono3py, phonon Boltzmann transport by relaxation times with three-phonon scattering, after a fit of force constants to given forces (12 atoms, 630 q-points): 3.1 min on 16 vCPUs (AMD EPYC).", "Together these used 44 vCPU-hours."]}}